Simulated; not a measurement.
{"formula": "Zr6Co16Si7", "space_group": "Fm-3m", "property": "dilute substitutional solute", "of": {"solute": "P"}, "method": {"name": "r²SCAN supercell, relaxed in a fixed cell and corrected for its strain", "program": "dft", "known_error": "In pure non-magnetic metals, plain r²SCAN missed 22 measured heats of solution by 0.13 eV on average and up to 0.5, 32 changes of volume by 0.6 Å³ and up to 3.8, with transition metals' the worst, and 18 bindings with a vacancy by 0.07 eV and up to 0.2, and all three heats at saturation were 0.3 to 0.7 eV too high; no compound was checked; no magnet was checked in this functional."}, "notes": ["One atom of P took the place of one of Si or Co or Zr in an antiferromagnetic supercell of 58 atoms that repeats every 8.0 Å, and the atoms were relaxed in the fixed cell. Each of five unlike sites was calculated.", "An element's sites are numbered in the order in which the structure lists them.", "The remaining notes are on the crystal's structure and ground state.", "r²SCAN can give a metal moments that are too large, or that the real one lacks, and can choose the wrong order."], "structure": {"cell": {"a": 11.376}, "sites": [["Zr", "24e", 0.291, 0, 0], ["Co", "32f", 0.12, 0.12, 0.12], ["Co", "32f", 0.3265, 0.3265, 0.3265], ["Si", "4a", 0, 0, 0], ["Si", "24d", 0, 0.25, 0.25]], "relaxed_in": "r²SCAN", "starting_structure": "a calculated one from the Materials Project"}, "values": {"replaces": "Si", "site": ["Si", "24d", 0, 0.25, 0.25], "heat_of_solution_from_its_element_eV": -2.1, "chemical_potential_of_the_replaced_atom_for_that_heat_from_its_element_eV": -1.77, "heat_of_solution_at_saturation_eV": 0.41, "change_of_volume_Å3_per_solute_atom": -2.3}, "ground_state": {"method": "r²SCAN", "program": "dft", "energy_above_hull_meV_per_atom": 0, "magnetic_order": "antiferromagnetic"}, "notes_on_the_results": {"notes": ["Its heat of solution on Si2 is −2.10 eV, counted from black P (space group Cmce; measured enthalpies usually start from red P or else from white P, which lies higher), so dissolving it gives off heat. That is for the growth of the host that favours the solute most, with a chemical potential, counted from the element at 0 K, of −1.77 eV for Si, in equilibrium with solid ZrCoSi from the Materials Project and solid Zr₆Co₂₃ from the Materials Project. The heat would be −2.00 eV on Si1, −0.28 eV on Co2, 0.32 eV on Co1 and 0.52 eV on Zr, in the growth that favours each. So those differences needn't be site preferences. The P prefers the site of Si2 to that of Co2 by 1.89 eV where the host is grown poorest in Si, the site of Si2 to that of Co2 by 1.17 eV where it is poorest in Co, and the site of Si2 to that of Co2 by 1.21 eV where it is poorest in Zr. At saturation the heat on Si2 is 0.41 eV, with chemical potentials, counted from the elements at 0 K, of −2.02 eV for P and −1.28 eV for Si, in equilibrium with elemental Co, solid Zr₂Co₄P₃ from the Materials Project and solid ZrCoP from the Materials Project. The higher the heat at saturation, the less dissolves.", "With the P on Si2, relaxing moves the nearest atoms: 8 Co by 0.01 Å inwards on average. The P stays on the site, and as nearest neighbours has 8 Co at 2.29 to 2.51 Å. By the cell's stress and the host's bulk modulus, each atom of P would shrink the crystal by 2.3 Å³, or 18% of a mean atom's volume. The P has next to no moment.", "On Si1 the P would change the volume by −2.4 Å³, and has 8 Co at 2.33 Å. On Co2 it would change the volume by −0.2 Å³, and has 6 Co at 2.34 to 2.39 Å and 3 Si at 2.46 Å. On Co1 it would change the volume by +2.3 Å³, and has 6 Co at 2.35 to 2.80 Å, 4 Si at 2.59 to 2.65 Å and 3 Zr at 2.78 Å. On Zr it would change the volume by +1.8 Å³, ends 1.60 Å off the site, and has 5 Zr at 2.60 to 3.10 Å and 4 Co at 2.96 Å.", "No site between the atoms was calculated. Each cell was relaxed again after the P had been pushed 0.3 Å off its place, so that no symmetry could hold it. That gained no more than 0.02 eV. A lower form may still have been missed. Zero-point motion and the entropy of vibrations are left out."]}, "run_times": {"this_property": ["Choice of a supercell: 3 s on 16 vCPUs (AMD EPYC).", "r²SCAN single point, 8 runs (spin-polarised): from 3.2 min to 8.1 min (both of those: 58 atoms, 196 k-points) on 16 vCPUs (AMD EPYC), summing to 44 min.", "r²SCAN relaxation in a fixed cell, 15 runs (58 atoms, 25 k-points, spin-polarised): from 54 s (4 steps) to 5.7 min (5 steps) on 16 vCPUs, summing to 41 min.", "Together these used 23 vCPU-hours.", "Its runs, timed or not, include those on the perfect crystal, but not any shared ones behind its elements' energies and its competing phases."]}}